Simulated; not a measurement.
{"fragment": "N", "formula": "N", "face": "δ-Ni₂Si(100)", "about": "Part of a network of reactions for the thermal atomic layer deposition of Ni2Si on itself. The slab was cut from the crystal at rev-vdW-DF2's lattice (a = 5.016, b = 3.715, c = 7.040 Å), and is 6.9 Å thick, with its lowest 44% of atoms held and Ni outermost. In rev-vdW-DF2 it had the lowest surface energy, by only 1 to 3%, of 57 endings of 9 low-index faces that aren't polar, each in its smallest cell, at chemical potentials midway between those of the film's equilibria with its two neighbouring solids. In rev-vdW-DF2's tests of this slab with Cl, CO and an adatom, a finer k-mesh than the energies' moved an energy of adsorption by up to 0.007 eV (0.5%), a wider cell (where the site was the same) by 0.009 eV (0.7%), and more held layers by 0.07 eV (5.0%), where the percentages are of those energies' mean size. The film is taken to be this form of the crystal, though it may grow in another, or be amorphous.", "method": "Plane-wave PAW DFT. rev-vdW-DF2 made the structures and vibrations, from starts that learned potentials proposed, and r²SCAN+rVV10, optB88-vdW and RPBE are single points on those structures. optB88-vdW is close kin to rev-vdW-DF2, so their agreement shows little, and RPBE has no dispersion, so it binds large fragments too weakly. A star marks what is adsorbed. Each fragment is alone in its cell on a clean face, where a film that grows is crowded and rough. Energies are electronic, with no zero-point energy unless they say so. The slab is Ni48Si24, with its lowest 32 atoms held, in a cell of 1.05 nm² by 20 Å, with a dipole correction. Its k-mesh is 2×2 shifted for structures and 3×3 for energies, which are extrapolated from a Gaussian smearing of 0.2 eV. Each energy had a search for lower electronic states. rev-vdW-DF2's also tested for a magnet, and the other methods have spin only where it found one. Free molecules and solids were relaxed in rev-vdW-DF2 too, in cells and meshes of their own, and each method has one cutoff for them and the slab. Atoms count as bonded within 1.22 times the sum of their covalent radii plus 0.1 Å, and hollows of different stacking aren't told apart. Wavenumbers are with the slab held still, so by the reduced mass the stretch of a bond to one of its atoms is too low, by up to about half where that atom is much the lighter.", "search": "The learned potential PET-MAD relaxed 32 starts, which were made by docking it at random sites. Another learned potential relaxed 48 more starts. DFT relaxed 2 of the proposed structures.", "known_errors": ["Against 9 binding energies of H, O and small molecules on Ru, Rh and Ir, derived from measurements, the mean absolute error was 0.33 eV (29% of the mean size) in rev-vdW-DF2, 0.49 (43%) in r²SCAN+rVV10, 0.33 (29%) in optB88-vdW and 0.29 (25%) in RPBE. In rev-vdW-DF2, all of them were too strong. RPBE's error is mostly that of NH₃ and two alkanes, which it binds too weakly or not at all. In rev-vdW-DF2, 7 differences between them of over 0.2 eV (0.61 on average) were 25% off, and 100% had the right sign. So rev-vdW-DF2 missed our pass mark (0.2 eV and 25%, with differences under 50% off and 85% right in sign). Trends between faces are barely tested. No measured case had a halogen, a precursor or a large ligand, or was on Mo or a compound.", "A random 75 early fragments were searched again, about three times as hard and from another seed. In rev-vdW-DF2 that found a state over 0.1 eV lower (3% of a mean formation energy) in 6 of them, by at most 0.8 eV. The larger ones among them had had about 50 to 65 starts on PET-MAD, where later ones have 112."], "formation_energy_eV": {"reaction": "NH3(g) → N* + 1.5 H2(g)", "rev-vdW-DF2": 0.91, "r²SCAN+rVV10": 0.92, "optB88-vdW": 0.9, "RPBE": 1.36, "range": "0.46 eV, 45% of their mean size (0.02 eV without RPBE)", "signs": "agree"}, "in_rev-vdW-DF2": {"bonded": "N to 3 Ni and 1 Si", "bonds_to_the_slab_Å": {"N1–Si(s)": [1.77], "N1–Ni(s)": [1.86, 1.86, 2.08]}, "bader_charge_e": -1.41, "work_function_eV": {"clean": 4.95, "with_it": 5.05}, "d_band_centre_of_the_bonded_atoms_when_clean_eV": -1.52, "largest_move_of_a_slab_atom_Å": 0.41, "wavenumbers_cm-1": "314 531 558", "poses_and_their_eV_above_it_on_the_structures_mesh": [["N to 3 Ni and 1 Si", 0.0], ["N to 2 Ni and 1 Si", 0.19]], "structure_Å": "N1 0.00 0.00 0.34; Ni(s) -0.89 -0.94 -1.28; Si(s) 0.82 0.86 -0.97; Ni(s) -1.53 1.02 0.05; Ni(s) 1.09 -1.48 0.05"}, "run_times": ["a search for a fragment's poses with the learned potential PET-MAD (73 atoms): 52 s on 16 vCPUs (AMD EPYC).", "relaxations with a learned potential, and not DFT (73 atoms): 5 s on one shared H100.", "rev-vdW-DF2 relaxation of a slab, 3 runs (72 to 73 atoms): 23 to 52 s each on 16 vCPUs (AMD EPYC).", "rev-vdW-DF2 single point on a slab, with a search for lower electronic states, 3 runs (72 to 73 atoms): 23 to 330 s each on 16 vCPUs (AMD EPYC).", "r²SCAN+rVV10 single point on a slab, with a search for lower electronic states, 2 runs (72 to 73 atoms): 95 to 119 s each on 16 vCPUs (AMD EPYC).", "optB88-vdW single point on a slab, with a search for lower electronic states, 2 runs (72 to 73 atoms): 27 to 31 s each on 16 vCPUs (AMD EPYC).", "RPBE single point on a slab, with a search for lower electronic states, 2 runs (72 to 73 atoms): 31 to 68 s each on 16 vCPUs (AMD EPYC, Intel Xeon).", "rev-vdW-DF2 force constants of an adsorbate by finite differences in the DFT code (73 atoms): 330 s on 16 vCPUs (Intel Xeon)."]}